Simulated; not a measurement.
{"formula": "Te2Se", "space_group": "P6_3/mmc", "property": "band gap", "method": {"name": "HSE06, without phonons or spin–orbit coupling, but for the values that name the coupling", "program": "dft", "known_error": "In our tests HSE06 closed several narrow gaps, of up to 0.3 eV, and an optical one of 0.75 eV. A zero can also be false where the real crystal has a lower symmetry."}, "notes": ["The calculation keeps the crystal's symmetry, so it could miss a gap that needs orbitals or charges to order, or atoms to pair."], "caution": "The crystal's structure or ground state is in some doubt; see the notes after the results.", "values": {"band_gap_eV": 0.0, "band_gap_with_spin_orbit_eV": 0.0}, "structure": {"cell": {"a": 4.103, "c": 11.698}, "sites": [["Te", "4f", "1/3", "2/3", 0.0802], ["Se", "2b", 0, 0, 0.25]], "relaxed_in": "r²SCAN+rVV10", "starting_structure": "a calculated one from the Alexandria database"}, "ground_state": {"method": "r²SCAN+rVV10", "program": "dft", "energy_above_hull_meV_per_atom": 121, "band_gap_eV": 0.0, "band_gap_with_spin_orbit_eV": 0.0, "magnetic_order": "none"}, "notes_on_the_results": {"notes": ["The valence and conduction bands overlap, by at least 0.06 eV.", "When HSE06 is made self-consistent with spin–orbit coupling, any gap is still under 0.05 eV.", "The remaining notes are on the crystal's structure and ground state.", "The crystal lies 121 meV per atom above another structure of this formula, one from our own calculations in space group C2, whose strongest bonds, judged by their lengths, form chains.", "The ground state's bands, in r²SCAN+rVV10, touch or overlap only slightly, and that functional can close a real gap.", "Spin–orbit coupling takes the ground state's density of states at the Fermi level from 0.09 to 0.12 per eV per atom."]}, "run_times": {"this_property": ["HSE06 single point with band energies (6 atoms, 147 k-points, bands at 8 k-points): 41 s on 16 vCPUs (Intel Xeon).", "HSE06+SOC single point with band energies (6 atoms, 147 k-points, bands at 2 k-points): 2.9 min on 32 vCPUs (Intel Xeon).", "Together these used 1.7 vCPU-hours."]}}